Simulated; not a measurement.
{"formula": "Sc3PbB", "space_group": "Pm-3m", "property": "Seebeck coefficient against doping and temperature", "of": {"carriers": "electrons"}, "method": {"name": "Boltzmann equation at a constant relaxation time, on r²SCAN's bands with spin–orbit coupling", "program": "The DFT code and BoltzTraP2 26.3.1", "known_error": "In our tests on six undoped semimetals at 300 K, it had the wrong sign in four, and missed the measured coefficients by 9 to 177 μV/K. In later tests with the DFT code on ScAs and WSi₂, whose bands overlap by over 1 eV, it had the right signs, and missed their small coefficients by up to 7 μV/K. Our only test on a doped crystal whose bands overlap by over 0.1 eV in r²SCAN was Cu₃SbSe₄, which is really a semiconductor, and there it missed measured coefficients by up to 340 μV/K."}, "notes": ["BoltzTraP2 interpolated the bands from 345 k-points that symmetry leaves distinct, and misses further points near the edges by about 2 meV.", "Each mass is that of one parabolic band with as many electrons and the same conductivity or Seebeck coefficient. Those are of the electrons alone, and count the undoped crystal's own among them.", "While one sign of carrier conducts, the coefficient depends on how the relaxation time changes with energy, and not on its length. The second set of values has scattering in proportion to the density of states, which in doped crystals missed measurements by more, nearly always falling short, and sometimes had the wrong sign. Among undoped semimetals it had the measured sign in CoSi, NbP, NbAs, TaAs and ScAs, but on r²SCAN's bands not in Fe₂VAl.", "Doping only moves the Fermi level in the static crystal's bands, which is crude at 10²¹ per cm³. Phonon drag and polarons are left out, and whether the crystal can be so doped or so heated isn't calculated."], "caution": "Some of these results are doubtful; see the notes after them.", "values": {"net_doping_per_cm3": [1e+18, 1e+19, 1e+20, 1e+21], "seebeck_coefficient_microvolt_per_K": {"300 K": [40, 40, 36, -30], "600 K": [39, 39, 34, -27], "900 K": [36, 36, 32, -19]}, "seebeck_coefficient_with_scattering_by_density_of_states_microvolt_per_K": {"300 K": [25, 24, 17, -27], "600 K": [24, 23, 19, -19], "900 K": [28, 28, 25, -3]}, "conductivity_over_relaxation_time_1e18_per_ohm_m_s": {"300 K": [34, 34, 33, 34], "600 K": [41, 41, 40, 39], "900 K": [49, 48, 48, 47]}, "undoped_seebeck_coefficient_microvolt_per_K": {"300 K": 40, "600 K": 39, "900 K": 36}, "undoped_seebeck_coefficient_with_scattering_by_density_of_states_microvolt_per_K": {"300 K": 25, "600 K": 24, "900 K": 28}, "undoped_conductivity_over_relaxation_time_1e18_per_ohm_m_s": {"300 K": 35, "600 K": 41, "900 K": 49}, "undoped_carriers_of_each_sign_per_cm3": {"300 K": 2.7e+20, "600 K": 4.3e+20, "900 K": 6.2e+20}, "fermi_level_above_the_conduction_band_bottom_eV": {"300 K": [0.07, 0.07, 0.08, 0.17], "600 K": [0.07, 0.07, 0.08, 0.17], "900 K": [0.07, 0.08, 0.08, 0.17]}, "conductivity_mass_in_electron_masses": {"300 K": [0.48, 0.49, 0.52, 0.87], "600 K": [0.7, 0.7, 0.72, 0.92], "900 K": [0.86, 0.86, 0.87, 1.0]}, "seebeck_mass_in_electron_masses": {"300 K": [1.2, 1.2, 1.2, 1.4], "600 K": [1.3, 1.3, 1.4, 1.4], "900 K": [1.5, 1.5, 1.5, 1.5]}, "highest_power_factor_over_relaxation_time_1e10_W_per_m_K2_s": {"300 K": 3.0, "600 K": 2.8, "900 K": 1.7}, "doping_at_that_power_factor_per_cm3": {"300 K": 1e+21, "600 K": 1e+21, "900 K": 1e+21}, "seebeck_coefficient_at_that_power_factor_microvolt_per_K": {"300 K": -30, "600 K": -27, "900 K": -19}, "overlap_of_these_bands_eV": 0.12}, "structure": {"cell": {"a": 4.671}, "sites": [["Sc", "3c", 0, 0.5, 0.5], ["Pb", "1a", 0, 0, 0], ["B", "1b", 0.5, 0.5, 0.5]], "relaxed_in": "r²SCAN", "starting_structure": "a measured one from the Crystallography Open Database"}, "ground_state": {"method": "r²SCAN", "program": "dft", "energy_above_hull_meV_per_atom": 0, "magnetic_order": "none"}, "notes_on_the_results": {"notes": ["The undoped crystal's own electrons and holes change the coefficient by 10 μV/K or more up to 10²¹ per cm³ at 300 K, up to 10²¹ at 600 K and up to 10²¹ at 900 K, and the second set's often at heavier doping and lower temperature too. Those values, of which some even have their sign reversed, hang on the overlap, and on giving electrons and holes the same relaxation time. r²SCAN can close a real gap. HSE06 gives these bands no gap.", "The bands have an overlap of 0.12 eV, against an overlap of 0.15 eV without spin–orbit coupling. A narrow gap or an overlap can change much with the method, and these results with it.", "Within 0.3 eV of their bottom, the conduction bands have minima at a point near k = (0.21, 0, 0) (6 valleys) and at a point near k = (0.08, 0.07, 0) (12 valleys, 0.01 eV higher). Here k is in the reciprocal axes of the conventional cell. Valleys with a barrier of under 15 meV between them count as one.", "If the real crystal has a gap, even HSE06 may leave it too narrow or closed, since the structure was relaxed without one, which can move the bonds that set it.", "The undoped values hang on the overlap, and the coefficient above all on the assumption that electrons and holes have the same relaxation time.", "The highest power factor is sought among the dopings of 10¹⁷ to 10²¹ per cm³ that give the coefficient the carriers' own sign, and leave the Fermi level within 0.5 eV of the overlap. At 300, 600 and 900 K it is still rising at one of those limits. At 300, 600 and 900 K its coefficient is under 100 μV/K in size, so the carriers' own conduction of heat would leave a poor thermoelectric."]}, "run_times": {"this_property": ["r²SCAN+SOC single point with band energies (5 atoms, 500 k-points, bands at 28 k-points): 13 s on 4 vCPUs (AMD EPYC).", "r²SCAN+SOC single point with band energies, 3 runs (5 atoms, 500 k-points): from 6 s (bands at 55 k-points) to 8 s (bands at 206 k-points) on 16 vCPUs (AMD EPYC), summing to 22 s.", "BoltzTraP2, band interpolation and Boltzmann transport (5 atoms, 8 bands, 345 irreducible k-points): 13 s on 4 vCPUs (Intel Xeon).", "BoltzTraP2, band interpolation and search for valleys (5 atoms, 8 bands, 345 irreducible k-points): 14 s on 4 vCPUs (Intel Xeon).", "Together these used 8.5 vCPU-minutes."]}}